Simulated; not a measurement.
{"formula": "CaSc2S4", "space_group": "Pnma", "property": "spin–orbit splittings at the band edges", "method": {"name": "r²SCAN with spin–orbit coupling", "program": "dft", "known_error": "In our tests on 11 semiconductors with no atom heavier than tellurium, r²SCAN's split-off energies were typically 5% under the measured ones (in Carrier and Wei, arXiv:cond-mat/0403409), while its gaps are usually too narrow, and its spin splittings have had only one test against measurement (Sakano et al., arXiv:1205.3005)."}, "notes": ["The bands, and so the gap, were made self-consistent with spin–orbit coupling, with no atom moved.", "The crystal has an inversion, which with time reversal keeps every level twofold, so no band's spins are split.", "The remaining notes are on the crystal's structure and ground state.", "The gap in r²SCAN is typically 20 to 30% too narrow, by our tests."], "structure": {"cell": {"a": 11.541, "b": 3.735, "c": 13.491}, "sites": [["Ca", "4c", 0.2399, 0.25, 0.1668], ["Sc", "4c", 0.0574, 0.25, 0.3879], ["Sc", "4c", 0.0857, 0.25, 0.9033], ["S", "4c", 0.0916, 0.25, 0.5748], ["S", "4c", 0.298, 0.25, 0.831], ["S", "4c", 0.3747, 0.25, 0.533], ["S", "4c", 0.4668, 0.25, 0.285]], "relaxed_in": "r²SCAN", "starting_structure": "a measured one from the Crystallography Open Database"}, "values": {"r²SCAN_gap_without_the_coupling_eV": 1.65, "r²SCAN_gap_with_the_coupling_eV": 1.64, "valence_top_at": "Γ", "conduction_bottom_at": "Γ", "valence_spin_splitting_meV": 0, "valence_spin_splitting_coefficient_α_eV_Å": 0, "conduction_spin_splitting_meV": 0, "conduction_spin_splitting_coefficient_α_eV_Å": 0}, "ground_state": {"method": "r²SCAN", "program": "dft", "energy_above_hull_meV_per_atom": 0, "magnetic_order": "none"}, "notes_on_the_results": {"notes": ["Without the coupling, neither edge is a threefold level that lies clear of the other bands, so no split-off energy is given."]}, "run_times": {"this_property": ["r²SCAN+SOC single point with band energies (28 atoms, 20 k-points, with a search for the band edges over many further k-points): 41 s on 16 vCPUs (AMD EPYC)."]}}